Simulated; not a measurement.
{"formula": "PdSO4", "space_group": "P4_2/m", "property": "band gap under pressure", "method": {"name": "r²SCAN, from cells of slightly less and more volume with the shape and atoms relaxed, at 0 K", "program": "dft", "known_error": "In our tests of r²SCAN on nine mostly stiff crystals without moments, the gap's dE/d ln V was on average 1.0 eV from the measured one and its dE/dP 7 meV per GPa, though a soft crystal's error per GPa can be many times that."}, "notes": ["The remaining notes are on the crystal's structure and ground state.", "In our tests on compounds of Rh, Ir, Pd, Pt or Au with oxygen or a halogen, the gap in r²SCAN was typically 30 to 50% narrower than HSE06's, which may itself be too wide."], "caution": "Some of these results are doubtful; see the notes after them.", "structure": {"cell": {"a": 4.302, "c": 8.877}, "sites": [["Pd", "2c", 0, 0.5, 0], ["S", "2e", 0, 0, 0.25], ["O", "8k", 0.1872, 0.217, 0.1569]], "relaxed_in": "r²SCAN", "starting_structure": "a calculated one from the Open Quantum Materials Database"}, "values": {"gap_slope_with_pressure_meV_per_GPa": 38.7, "gap_slope_with_log_volume_eV": -0.97, "least_direct_gap_slope_with_log_volume_eV": -0.71, "hydrostatic_bulk_modulus_GPa": 25.0}, "ground_state": {"method": "r²SCAN", "program": "dft", "energy_above_hull_meV_per_atom": 0, "band_gap_eV": 1.9, "magnetic_order": "none"}, "notes_on_the_results": {"notes": ["With 2% less and more volume (steps of 0.02 in ln V), and the shape and atoms relaxed, the pressure changes by +0.52 and −0.48 GPa, which is a bulk modulus of 25.0 GPa. Each 1% of volume changes a by 0.52% and c by −0.04%.", "The r²SCAN gap changes by +19 meV when squeezed and by −20 meV when stretched, so dE/d ln V is −0.97 eV and dE/dP is 38.7 meV per GPa.", "The least direct gap changes by +14 meV when squeezed and by −15 meV when stretched, so its dE/d ln V is −0.71 eV and its dE/dP is 28.4 meV per GPa.", "A slope of under 1 eV in the volume is within the method's error, so even its sign is unsure."]}, "run_times": {"this_property": ["r²SCAN relaxation in a fixed cell, 5 runs (12 atoms, 216 k-points): from 6 s (1 step) to 11 s (4 steps) on 16 vCPUs (AMD EPYC), summing to 41 s.", "r²SCAN single point with band energies, 3 runs (12 atoms, 64 k-points): from 9 s (bands at 29 k-points) to 11 s (bands at 35 k-points) on 4 vCPUs (AMD EPYC), summing to 30 s.", "Together these used 13 vCPU-minutes."]}}